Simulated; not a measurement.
{"formula": "Y5In3", "space_group": "P6_3/mcm", "property": "surface energy and work function", "of": {"face": "(0 0 0 1)", "termination": "half a plane of Y, with Y3In3 at 1.66 Å beneath it as cut"}, "method": {"name": "r²SCAN on a slab", "program": "dft", "known_error": "In our r²SCAN tests, work functions were 0.2 eV too low on average and up to 0.7 (37 faces of 16 crystals), and five elements' mean surface energies within 21% of measurement; compounds' are untested."}, "notes": ["The surface stress is rough: in our test on one face of a metal, it went from 0.8 to 1.9 N/m with the mesh and the thickness.", "The cut leaves half of one plane on each side, and a face that ends in a whole plane can have very different values.", "The cut breaks 19.7 Y–Y (3.31 to 3.96 Å) and 16.9 Y–In (3.22 to 3.62 Å) bonds per nm², for the two new faces together.", "The slab is bare and stoichiometric. A learned potential (PET-OMat) chose its cut and starting positions, from which r²SCAN relaxed it, with its middle held. A reconstruction may have been missed, and no other thickness was tried."], "values": {"surface_energy_J_per_m2": 1.01, "work_function_eV": 3.01, "tensile_surface_stress_averaged_over_directions_N_per_m": 0.2, "outer_atoms_move_out_from_slab_middle_A": {"Y": -0.07}}, "structure": {"cell": {"a": 9.057, "c": 6.628}, "sites": [["Y", "4d", "1/3", "2/3", 0], ["Y", "6g", 0.2401, 0, 0.25], ["In", "6g", 0.5996, 0, 0.25]], "relaxed_in": "r²SCAN", "starting_structure": "a calculated one from the Open Quantum Materials Database", "slab": {"atoms": 64, "thickness_A": 13.3, "surface_cell": {"a": 9.06, "b": 15.69, "gamma": 90.0}}}, "ground_state": {"method": "r²SCAN", "program": "dft", "energy_above_hull_meV_per_atom": 21, "magnetic_order": "none"}, "notes_on_the_results": {"notes": ["Another cut of this face gives 1.02 J/m², as the mean of its two sides.", "The remaining notes are on the crystal's structure and ground state.", "Another structure of this formula, one built by analogy in space group I4/mcm, lies 18 meV per atom below the crystal."]}, "run_times": {"this_property": ["The learned potential PET-OMat, first guess at the structure, which DFT may not use (16 atoms): 8 s on 4 vCPUs (AMD EPYC).", "The learned potential PET-OMat, screening and relaxations of candidate slabs, 4 runs (at most 112 atoms): from 1.7 min (1 face) to 5.5 min (12 faces) on 16 vCPUs (AMD EPYC), summing to 11 min.", "r²SCAN relaxation in a fixed cell, 4 runs (cell with vacuum, 5 steps): from 35 s (32 atoms, 16 k-points) to 1.8 min (48 atoms, 16 k-points) on 16 vCPUs (AMD EPYC), summing to 5.0 min.", "r²SCAN single point, 8 runs: from 11 s (16 atoms, 360 k-points) to 1.8 min (48 atoms, 30 k-points, cell with vacuum) on 16 vCPUs (AMD EPYC), summing to 7.2 min.", "Together these used 6.2 vCPU-hours.", "These runs were for 4 cuts of its faces together."]}}